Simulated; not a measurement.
{"material": "amorphous Nb₀.₆Si₀.₄O₂.₃ on Ge", "family": "amorphous insulators on silicon, germanium and other cubic channels", "design": {"channel": "Ge", "host": "Nb", "guest": "Si", "share": 0.4, "nitrogen": 0}, "what": "one cell of amorphous Nb₀.₆Si₀.₄O₂.₃", "formula": "Nb18O69Si12", "method": "Quenched from the melt with the learned potential PET-MAD, which also gave the vibrations, and relaxed with its cell in r²SCAN (our DFT code). The gap with vibrations is from one snapshot, so its difference from the gap at rest is noisy. A gap is at Γ. It passes over one filled level for every 20 anions, and up to as many empty ones that are spread over fewer than ten atoms. The number of empty levels that are passed over is 0 in r²SCAN, 0 in HSE06, and in dielectric-dependent PBE0 0 at rest and 1 in the snapshot. So those four gaps may not all end on the same level. With no empty level passed over in each, and the same filled ones, the gaps would be 3.55, 4.61, 6.08 and 5.90 eV. Our DFT code is version 0.2.0, and VASP is version 6.6.1, in our patched build r10. PET-MAD gives forces in two ways, as the gradient of its energy and by a quicker direct prediction, which needn't agree with it. This cell was quenched with the gradient, and the glasses in the method's own check against measurements with the direct forces. The optical permittivity is from r²SCAN in VASP.", "check_against_measurements": {"summary": "This method failed its check, against internal photoemission from one group on 12 channels and photoemission from seven groups on silicon. Between channels, a change in the insulator's conduction edge over the channel's valence edge was 0.68 eV off (root mean square), where 0.5 was allowed and predicting no change gives 0.70. A change of insulator was 0.69 eV off for electrons, against 0.64, and 0.87 for holes, against 0.92. Without silica, both were about twice as far off as predicting no change. Against internal photoemission, the conduction edges of insulators other than silica lay 0.5 eV too low on silicon, on average, and 0.5 eV too high on germanium. Barriers for holes were 0.7 eV too high on average, and Al₂O₃'s and HfO₂'s on silicon 0.9 to 2.3 eV too high. Nine of the alloy channels weren't compared, SiGe among them. The channel's gap, which the barrier for electrons subtracts, is unchecked, as are the density, the permittivity and the bonds.", "properties": {}}, "caveats": ["By our own rule, a cell is partly crystallised if its cations' strongest Bragg peak is over half a perfect crystal's. Glassy ones have 0.15 to 0.4 of it, and some lie between.", "The hybrid's gaps of these glasses can miss those of real films by about 2 eV either way. Silica's is 9.9 eV against a measured 8.9 (Afanas'ev and Stesmans, 2000)."], "quench_ps": 13.8, "partly_crystallised": false, "density_g_cm3": 3.114, "optical_permittivity_zz": 3.078, "gap_ev": {"r2scan": 3.553, "hse06": 4.607, "dielectric_dependent_pbe0": 6.077, "dielectric_dependent_pbe0_with_vibrations": 6.053}, "cations": {"Nb": {"anions_around": 5.222, "median_bond_angstrom": 1.931}, "Si": {"anions_around": 4.0, "median_bond_angstrom": 1.623}}, "largest_force_left_ev_angstrom": 0.042, "structure_from_learned_potential": {"lattice_angstrom": [[11.938, 0.0, 0.0], [0.0, 11.938, 0.0], [0.0, 0.0, 11.938]], "sites_fractional": [["Nb", 0.8221, 0.8241, 0.3144], ["O", 0.8324, 0.9094, 0.9175], ["O", 0.1761, 0.8787, 0.1849], ["O", 0.5345, 0.018, 0.6887], ["Nb", 0.7422, 0.7757, 0.8679], ["Si", 0.588, 0.1179, 0.6149], ["Si", 0.2492, 0.3777, 0.0869], ["Nb", 0.3529, 0.6242, 0.9713], ["O", 0.5588, 0.6359, 0.1545], ["O", 0.1632, 0.8563, 0.8437], ["O", 0.8147, 0.3265, 0.6195], ["Si", 0.7046, 0.3809, 0.2441], ["O", 0.2913, 0.6131, 0.8286], ["O", 0.4333, 0.4885, 0.291], ["O", 0.8951, 0.5376, 0.8628], ["Si", 0.1219, 0.7796, 0.9455], ["Si", 0.4626, 0.6143, 0.251], ["O", 0.5321, 0.1393, 0.4965], ["Nb", 0.0257, 0.9817, 0.5056], ["O", 0.7495, 0.5088, 0.2615], ["O", 0.7136, 0.3256, 0.3696], ["O", 0.9704, 0.4804, 0.2778], ["O", 0.5725, 0.2313, 0.6873], ["O", 0.5691, 0.9469, 0.0028], ["O", 0.364, 0.0296, 0.3655], ["Nb", 0.3042, 0.8964, 0.4886], ["O", 0.6751, 0.6309, 0.8501], ["O", 0.8906, 0.9094, 0.195], ["Si", 0.9609, 0.6389, 0.7997], ["Nb", 0.1674, 0.5164, 0.771], ["Nb", 0.9139, 0.9558, 0.0425], ["O", 0.3661, 0.3367, 0.1404], ["O", 0.8782, 0.3428, 0.9553], ["O", 0.4535, 0.7561, 0.9869], ["Nb", 0.7408, 0.4118, 0.5048], ["Nb", 0.5682, 0.8369, 0.3674], ["O", 0.0783, 0.4219, 0.8681], ["Nb", 0.5127, 0.9617, 0.8351], ["O", 0.9668, 0.129, 0.5273], ["O", 0.871, 0.7352, 0.7748], ["Nb", 0.2185, 0.7484, 0.2256], ["O", 0.4874, 0.8527, 0.2142], ["O", 0.0663, 0.9416, 0.6486], ["O", 0.1818, 0.087, 0.8087], ["O", 0.6643, 0.2537, 0.9759], ["O", 0.0589, 0.6715, 0.89], ["Si", 0.6209, 0.5223, 0.9087], ["O", 0.1541, 0.97, 0.43], ["O", 0.3527, 0.657, 0.1787], ["O", 0.7094, 0.7627, 0.0194], ["O", 0.4923, 0.5445, 0.9485], ["O", 0.4604, 0.8673, 0.4846], ["Si", 0.864, 0.5485, 0.324], ["O", 0.1031, 0.6358, 0.2075], ["O", 0.9166, 0.8988, 0.4294], ["Si", 0.964, 0.4479, 0.939], ["Nb", 0.546, 0.2793, 0.8359], ["O", 0.7099, 0.813, 0.4348], ["O", 0.7824, 0.3201, 0.1508], ["O", 0.5999, 0.994, 0.346], ["O", 0.2897, 0.0234, 0.6014], ["O", 0.0254, 0.845, 0.0165], ["O", 0.5478, 0.1228, 0.1748], ["O", 0.223, 0.727, 0.0205], ["O", 0.2599, 0.0481, 0.0279], ["O", 0.2577, 0.8205, 0.6142], ["Si", 0.0607, 0.5096, 0.18], ["O", 0.8449, 0.5228, 0.4564], ["Nb", 0.4877, 0.1084, 0.3458], ["Nb", 0.2189, 0.9529, 0.7241], ["O", 0.2759, 0.4907, 0.0153], ["Nb", 0.8567, 0.1741, 0.6355], ["O", 0.0403, 0.5895, 0.6994], ["Nb", 0.5646, 0.7855, 0.0973], ["O", 0.2243, 0.4328, 0.6717], ["O", 0.9962, 0.4993, 0.0604], ["O", 0.4084, 0.3093, 0.8617], ["Si", 0.4531, 0.3644, 0.2402], ["O", 0.7017, 0.4705, 0.0071], ["O", 0.5807, 0.3711, 0.193], ["Si", 0.7583, 0.3469, 0.0194], ["O", 0.1607, 0.4176, 0.1832], ["O", 0.5054, 0.6856, 0.3569], ["O", 0.6171, 0.42, 0.8193], ["O", 0.8831, 0.6817, 0.3053], ["O", 0.7694, 0.0583, 0.074], ["O", 0.6893, 0.8154, 0.23], ["O", 0.9013, 0.1488, 0.7692], ["Nb", 0.6243, 0.0945, 0.0473], ["O", 0.7228, 0.0942, 0.6049], ["O", 0.1928, 0.2774, 0.0142], ["Nb", 0.1611, 0.1272, 0.9633], ["O", 0.2618, 0.7812, 0.376], ["O", 0.013, 0.0755, 0.0151], ["O", 0.5417, 0.1139, 0.8912], ["O", 0.4448, 0.2645, 0.3288], ["O", 0.3679, 0.9297, 0.8125], ["O", 0.623, 0.8492, 0.7999], ["O", 0.6215, 0.4727, 0.5525]]}, "structure_after_r2scan": {"lattice_angstrom": [[11.453, -0.373, -0.523], [-0.373, 12.535, -0.138], [-0.523, -0.138, 11.601]], "sites_fractional": [["Nb", 0.8068, 0.838, 0.2978], ["O", 0.8051, 0.8912, 0.9018], ["O", 0.2028, 0.8729, 0.1253], ["O", 0.5742, 0.0092, 0.6827], ["Nb", 0.7149, 0.748, 0.8595], ["Si", 0.6115, 0.1266, 0.6343], ["Si", 0.2366, 0.377, 0.0964], ["Nb", 0.3372, 0.5973, 0.9663], ["O", 0.5729, 0.6531, 0.1826], ["O", 0.163, 0.8557, 0.8365], ["O", 0.902, 0.347, 0.6412], ["Si", 0.7317, 0.3946, 0.2718], ["O", 0.2704, 0.5801, 0.81], ["O", 0.4584, 0.484, 0.2979], ["O", 0.8732, 0.5381, 0.8691], ["Si", 0.1158, 0.7659, 0.9192], ["Si", 0.4609, 0.6042, 0.2507], ["O", 0.5914, 0.1403, 0.4968], ["Nb", 0.01, 0.0042, 0.5], ["O", 0.7577, 0.5224, 0.2608], ["O", 0.7705, 0.371, 0.4067], ["O", 0.9876, 0.5221, 0.2808], ["O", 0.5314, 0.2094, 0.6946], ["O", 0.568, 0.9341, 0.9987], ["O", 0.3662, 0.0447, 0.3834], ["Nb", 0.2933, 0.9126, 0.4842], ["O", 0.6505, 0.604, 0.8513], ["O", 0.9033, 0.8977, 0.1793], ["Si", 0.9231, 0.6223, 0.7789], ["Nb", 0.1264, 0.5062, 0.7425], ["Nb", 0.9185, 0.9294, 0.0247], ["O", 0.3636, 0.3406, 0.1474], ["O", 0.8681, 0.3487, 0.9638], ["O", 0.4488, 0.7324, 0.9734], ["Nb", 0.831, 0.4581, 0.5461], ["Nb", 0.5363, 0.8305, 0.3701], ["O", 0.0537, 0.4246, 0.8555], ["Nb", 0.529, 0.9485, 0.8224], ["O", 0.9748, 0.1452, 0.5404], ["O", 0.8347, 0.7147, 0.7588], ["Nb", 0.2595, 0.7671, 0.1963], ["O", 0.4462, 0.8275, 0.2023], ["O", 0.0457, 0.9514, 0.6432], ["O", 0.195, 0.0804, 0.8119], ["O", 0.6594, 0.2463, 0.9998], ["O", 0.054, 0.6671, 0.8321], ["Si", 0.6041, 0.4998, 0.9178], ["O", 0.1339, 0.9841, 0.4222], ["O", 0.3532, 0.6217, 0.1512], ["O", 0.7011, 0.746, 0.0191], ["O", 0.48, 0.526, 0.9644], ["O", 0.4515, 0.8657, 0.4967], ["Si", 0.8774, 0.5833, 0.3198], ["O", 0.1366, 0.6533, 0.2003], ["O", 0.8769, 0.9352, 0.4166], ["Si", 0.9526, 0.453, 0.9399], ["Nb", 0.5276, 0.2522, 0.8518], ["O", 0.6888, 0.7895, 0.4072], ["O", 0.8034, 0.3348, 0.1757], ["O", 0.5746, 0.9763, 0.3524], ["O", 0.2906, 0.0282, 0.607], ["O", 0.0092, 0.8123, 0.9861], ["O", 0.5652, 0.1128, 0.1888], ["O", 0.2173, 0.7054, 0.994], ["O", 0.269, 0.087, 0.0444], ["O", 0.2293, 0.8347, 0.5967], ["Si", 0.0799, 0.5327, 0.1837], ["O", 0.8799, 0.578, 0.458], ["Nb", 0.4997, 0.112, 0.3524], ["Nb", 0.2118, 0.9569, 0.7228], ["O", 0.2561, 0.4693, 0.0025], ["Nb", 0.9093, 0.204, 0.6725], ["O", 0.9666, 0.554, 0.6701], ["Nb", 0.5584, 0.7791, 0.0922], ["O", 0.1655, 0.4218, 0.6387], ["O", 0.0071, 0.5139, 0.0571], ["O", 0.3864, 0.256, 0.8889], ["Si", 0.4644, 0.36, 0.2542], ["O", 0.6951, 0.4598, 0.0218], ["O", 0.5989, 0.3581, 0.2225], ["Si", 0.7559, 0.3465, 0.0407], ["O", 0.1686, 0.4356, 0.196], ["O", 0.4537, 0.685, 0.359], ["O", 0.5838, 0.3959, 0.8319], ["O", 0.8762, 0.7077, 0.2847], ["O", 0.7836, 0.0505, 0.069], ["O", 0.6754, 0.8684, 0.2038], ["O", 0.9942, 0.186, 0.802], ["Nb", 0.6338, 0.0806, 0.0553], ["O", 0.7509, 0.1496, 0.6776], ["O", 0.1584, 0.278, 0.0305], ["Nb", 0.1567, 0.1357, 0.9609], ["O", 0.256, 0.8199, 0.3501], ["O", 0.0213, 0.0451, 0.0008], ["O", 0.5617, 0.0962, 0.8904], ["O", 0.4508, 0.2593, 0.3374], ["O", 0.3752, 0.9285, 0.8], ["O", 0.5907, 0.8138, 0.7854], ["O", 0.7134, 0.4947, 0.6127]]}, "run_times": ["r²SCAN and HSE06 on the channel's crystal in our DFT code (8 atoms): 44 s on 16 vCPUs (Intel Xeon).", "melt and quench of the insulator on the channel with PET-MAD, 10 runs (236 atoms): 551 to 1,412 s each on 16 vCPUs (AMD EPYC, Intel Xeon).", "r²SCAN relaxation of the stack in our DFT code, 10 runs (236 atoms): 270 to 757 s each on 16 vCPUs (AMD EPYC, Intel Xeon).", "melt, quench and vibrations of the glass with PET-MAD, on its energy's gradient, 6 runs (99 atoms): 3,130 to 3,443 s each on 4 vCPUs (AMD EPYC).", "r²SCAN relaxation of the glass in our DFT code, 6 runs (99 atoms): 164 to 548 s each on 16 vCPUs (AMD EPYC, Intel Xeon).", "levels of the glass in our DFT code, once with HSE06 and twice with dielectric-dependent PBE0, 6 runs (99 atoms): 202 to 544 s each on 16 vCPUs (AMD EPYC, Intel Xeon)."]}